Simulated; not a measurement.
{"material": "Cu on Cd₂SeTe(110)", "family": "semiconductors under one contact", "design": {"semiconductor": "Cd2SeTe", "face": "(110)", "contact": "Cu"}, "name": "Cu on Cd₂SeTe(110)", "semiconductor": "Cd2SeTe", "semiconductor_face": "(110)", "contact": "Cu", "contact_structure": "fcc", "contact_space_group": "Fm-3m", "spin": "none, so any magnetic order is left out", "terminating_element": null, "segregated_element": null, "method": "Periodic cells of alternating semiconductor and contact, each with two interfaces and its own orientation of the contact, which takes the strain. The learned potential PET-MAD chose each cell's endings and arrangement. Our DFT code then relaxed all but the semiconductor's middle in r²SCAN (PAW, 480 eV). A barrier joins r²SCAN's Fermi level to the bulk's HSE06 band edges through the electrostatic potential in that middle, with spin–orbit coupling in the valence edge. It and the interface energy are means of the cell's two interfaces. The interface energy is against the bulk semiconductor and the strained contact, whose strain energy is the learned potential's, at the chemical potentials given, which are in the middle of any range that is left free, and against the pure element for any added atoms. That with no reservoir has each cell at the potentials that favour it least, of those that the two crystals allow with the difference between the two mixed elements held as given. A relaxation has settled once its forces are under 0.12 eV/Å and the next step promises under 0.03 eV, or once they are under 0.35 eV/Å and two steps have gained under 0.03 eV.", "check_against_measurements": {"summary": "The calculated electron barriers were compared with 84 published values, for cleanly laid metals and a few silicides on 16 semiconductors, and their difference between two semiconductors under one contact was 0.42 eV off (root mean square), or 0.38 eV without two partly finished cases. Diamond, SiC, GaN and ZnO were then set aside, as their barriers had been 0.6 to 1.2 eV off in separate checks of changing the contact, and on the other eleven it was 0.30 eV off, against 0.58 eV for predicting none, with barriers that were 0.16 eV too low on average, and nearly 0.4 eV on ZnS, ZnTe and CdTe. The difference between two contacts on one III–V crystal was worse than predicting none, and so was that between two nitrides or other such compounds on Si or Ge. On Ge, counting a later comparison, six of the seven contacts that were calculated under 0.35 eV measure 0.49 to 0.60. The ordered alloys, InAs, GaSb, AlSb, AlP, BP, BAs, BeTe, CdSe, the polar faces of CdS, compound contacts on any of these but Si and Ge, hole barriers, interface energies and the effect of changing the face are unchecked.", "properties": {"electron barrier": {"bar": "missed, with an error in a change of 0.42 eV, against a bar of 0.40 and 1.50 for predicting no change, once two partly finished cases are counted", "least_change_taken_as_resolved": "0.45 eV"}}, "failed": {"a barrier's change between two contacts on one III–V crystal": "an error in a change of 0.22 eV, against a bar of 0.40 and 0.17 for predicting no change", "a barrier's change between two nitrides or other such compounds on Si or Ge": "an error in a change of 0.36 eV, against a bar of 0.40 and 0.26 for predicting no change"}}, "notes": ["every interface is clean and at 0 K; the search lets the outer 3 to 4 Å of each crystal mix, which for a reactive metal can take up most or all of the contact, as that may be only 11 Å thick", "the search is short and can miss the lowest arrangement, and the barriers have no image lowering or band bending", "the k-mesh is shifted to leave out the zone's centre, so states at a band's very edge aren't sampled; a negative barrier means that the Fermi level lies in the band, and its size is rough", "VASP supplied the band edges' small steps from the k-mesh to the true extrema, and the spin–orbit shift", "the two mixed elements' chemical potentials differ as the energies of formation of CdSe and CdTe do, or as nearly as the contact allows", "Cd₂SeTe is an ordered crystal, which stands for the alloy with equal parts", "a parent compound's calculated gap is 0.2 to 0.4 eV too narrow, so this crystal's is probably narrower than the real alloy's"], "caution": "Some of these results are doubtful; see the notes after them.", "electron_barrier_eV": -0.05, "hole_barrier_eV": 1.14, "hse06_band_gap_eV": 1.1, "interface_energy_J_per_m2": 1.01, "interface_energy_with_no_reservoir_J_per_m2": 1.12, "values_are": "means over the cells", "cells_without_a_result": 0, "barrier_standard_error_eV": 0.08, "barrier_standard_error_is": "from the 0.14 eV by which such a contact's cells usually scatter", "chemical_potentials_against_the_elements_eV": {"Cd": -0.55, "Se": -0.95, "Te": -0.55, "Cu": 0.0}, "cells": [{"contact_face": "(110)", "contact_strains_percent": [2.7, 2.1], "area_angstrom2": 56.9, "formula": "Cd26Cu60Se12Te14", "electron_barrier_eV": -0.17, "hole_barrier_eV": 1.26, "interface_energy_J_per_m2": 0.96, "k_mesh": [4, 4, 1], "largest_force_eV_per_angstrom": 0.043, "relaxation_settled": true, "thickest_mixed_layer_angstrom": 0.0, "contact_atoms": 60, "contact_atoms_over_3.6_angstrom_from_the_semiconductors": 36, "structure_from_the_learned_potential": {"lattice_angstrom": [[4.501, 6.324, 0.0], [-4.501, 6.324, 0.0], [-0.746, 2.102, 41.665]], "species": ["Cu", "Cu", "Cu", "Cu", "Cu", "Cu", "Cu", "Cu", "Cu", "Cu", "Cu", "Cu", "Cu", "Cu", "Cu", "Cu", "Cu", "Cu", "Cd", "Cd", "Te", "Te", "Cd", "Cd", "Se", "Se", "Te", "Te", "Cd", "Cd", "Se", "Cd", "Se", "Cd", "Cd", "Te", "Cd", "Te", "Se", "Cd", "Se", "Cd", "Cd", "Te", "Cd", "Te", "Se", "Cd", "Se", "Cd", "Cd", "Te", "Cd", "Te", "Se", "Cd", "Se", "Cd", "Cd", "Cd", "Te", "Te", "Cd", "Se", "Cd", "Se", "Te", "Te", "Cd", "Cd", "Cu", "Cu", "Cu", "Cu", "Cu", "Cu", "Cu", "Cu", "Cu", "Cu", "Cu", "Cu", "Cu", "Cu", "Cu", "Cu", "Cu", "Cu", "Cu", "Cu", "Cu", "Cu", "Cu", "Cu", "Cu", "Cu", "Cu", "Cu", "Cu", "Cu", "Cu", "Cu", "Cu", "Cu", "Cu", "Cu", "Cu", "Cu", "Cu", "Cu", "Cu", "Cu"], "cartesian_positions_angstrom": [[1.082, 10.07, -17.76], [1.083, 3.747, -17.76], [2.561, 5.852, -17.746], [-1.94, 5.852, -17.746], [-0.414, 1.632, -17.704], [-0.415, 7.955, -17.704], [-2.667, 7.978, -16.516], [1.834, 7.978, -16.516], [-1.142, 10.099, -16.47], [-1.142, 3.776, -16.47], [0.301, 5.817, -16.459], [0.301, 12.141, -16.459], [1.133, 3.727, -15.312], [1.134, 10.052, -15.312], [2.522, 5.879, -15.294], [-1.978, 5.881, -15.293], [-0.397, 1.636, -15.216], [-0.396, 7.961, -15.216], [0.171, 5.607, -13.729], [0.17, 11.931, -13.729], [-2.546, 8.163, -13.67], [1.954, 8.163, -13.67], [-2.245, 3.333, -11.209], [2.256, 3.333, -11.209], [-0.009, 11.103, -11.215], [-0.009, 4.779, -11.215], [-2.247, 7.918, -9.023], [2.254, 7.918, -9.024], [0.004, 12.574, -8.945], [0.004, 6.249, -8.945], [-0.004, 11.059, -6.752], [2.247, 3.262, -6.738], [-0.003, 4.734, -6.752], [-2.254, 3.262, -6.738], [0.0, 12.537, -4.5], [-2.25, 7.905, -4.5], [0.0, 6.213, -4.5], [2.25, 7.905, -4.5], [0.0, 11.068, -2.25], [2.25, 3.273, -2.25], [0.0, 4.744, -2.25], [-2.25, 3.273, -2.25], [0.0, 12.537, 0.0], [-2.25, 7.905, 0.0], [0.0, 6.213, 0.0], [2.25, 7.905, 0.0], [0.0, 11.068, 2.25], [2.25, 3.273, 2.25], [0.0, 4.744, 2.25], [-2.25, 3.273, 2.25], [0.0, 12.537, 4.5], [-2.25, 7.905, 4.5], [0.0, 6.213, 4.5], [2.25, 7.905, 4.5], [-0.002, 11.056, 6.749], [2.248, 3.258, 6.744], [-0.002, 4.732, 6.749], [-2.252, 3.259, 6.744], [0.003, 6.247, 8.941], [0.003, 12.572, 8.941], [2.253, 7.914, 9.026], [-2.248, 7.915, 9.027], [-2.244, 3.331, 11.212], [-0.009, 4.774, 11.21], [2.257, 3.332, 11.213], [-0.008, 11.098, 11.211], [1.949, 8.15, 13.664], [-2.551, 8.152, 13.665], [0.168, 5.595, 13.726], [0.17, 11.919, 13.726], [-0.4, 7.952, 15.214], [-0.401, 1.628, 15.214], [2.523, 5.867, 15.29], [-1.978, 5.865, 15.292], [1.132, 3.717, 15.309], [1.133, 10.04, 15.308], [0.304, 5.81, 16.452], [0.303, 12.134, 16.452], [-1.141, 10.093, 16.467], [-1.14, 3.769, 16.469], [-2.665, 7.968, 16.512], [1.836, 7.968, 16.513], [-0.411, 7.953, 17.699], [-0.411, 1.628, 17.7], [2.564, 5.847, 17.742], [-1.936, 5.848, 17.743], [1.087, 10.066, 17.756], [1.087, 3.741, 17.756], [-1.168, 10.058, 18.965], [0.32, 12.177, 18.959], [1.835, 7.953, 18.97], [-2.666, 7.953, 18.97], [-1.169, 3.734, 18.966], [0.32, 5.853, 18.959], [2.578, 5.844, 20.214], [-0.421, 1.633, 20.204], [1.079, 10.062, 20.22], [1.079, 3.738, 20.22], [-1.923, 5.844, 20.215], [-0.421, 7.957, 20.203], [1.828, 7.95, 21.446], [-1.17, 3.738, 21.457], [0.328, 12.172, 21.442], [0.328, 5.848, 21.442], [-2.673, 7.95, 21.447], [-1.17, 10.062, 21.457], [1.084, 10.059, 22.693], [-1.919, 5.84, 22.699], [-0.43, 1.634, 22.696], [-0.43, 7.958, 22.696], [1.085, 3.735, 22.693], [2.582, 5.84, 22.699]]}, "structure_relaxed_in_r2scan": {"lattice_angstrom": [[4.501, 6.324, 0.0], [-4.501, 6.324, 0.0], [-0.737, 2.086, 41.707]], "species": ["Cu", "Cu", "Cu", "Cu", "Cu", "Cu", "Cu", "Cu", "Cu", "Cu", "Cu", "Cu", "Cu", "Cu", "Cu", "Cu", "Cu", "Cu", "Cd", "Cd", "Te", "Te", "Cd", "Cd", "Se", "Se", "Te", "Te", "Cd", "Cd", "Se", "Cd", "Se", "Cd", "Cd", "Te", "Cd", "Te", "Se", "Cd", "Se", "Cd", "Cd", "Te", "Cd", "Te", "Se", "Cd", "Se", "Cd", "Cd", "Te", "Cd", "Te", "Se", "Cd", "Se", "Cd", "Cd", "Cd", "Te", "Te", "Cd", "Se", "Cd", "Se", "Te", "Te", "Cd", "Cd", "Cu", "Cu", "Cu", "Cu", "Cu", "Cu", "Cu", "Cu", "Cu", "Cu", "Cu", "Cu", "Cu", "Cu", "Cu", "Cu", "Cu", "Cu", "Cu", "Cu", "Cu", "Cu", "Cu", "Cu", "Cu", "Cu", "Cu", "Cu", "Cu", "Cu", "Cu", "Cu", "Cu", "Cu", "Cu", "Cu", "Cu", "Cu", "Cu", "Cu", "Cu", "Cu"], "cartesian_positions_angstrom": [[1.083, 10.067, -17.776], [1.083, 3.743, -17.776], [2.566, 5.852, -17.762], [-1.935, 5.852, -17.762], [-0.414, 1.626, -17.721], [-0.414, 7.95, -17.721], [-2.675, 7.962, -16.527], [1.826, 7.962, -16.527], [-1.148, 10.081, -16.499], [-1.148, 3.757, -16.499], [0.312, 5.803, -16.461], [0.312, 12.127, -16.461], [1.126, 3.698, -15.316], [1.126, 10.023, -15.316], [2.542, 5.827, -15.306], [-1.959, 5.827, -15.306], [-0.433, 1.637, -15.237], [-0.432, 7.961, -15.237], [0.206, 5.606, -13.728], [0.206, 11.93, -13.728], [-2.556, 8.138, -13.632], [1.945, 8.139, -13.632], [-2.245, 3.349, -11.234], [2.256, 3.349, -11.234], [-0.012, 11.118, -11.186], [-0.012, 4.793, -11.186], [-2.252, 7.933, -9.014], [2.248, 7.933, -9.014], [-0.002, 12.577, -8.95], [-0.002, 6.253, -8.95], [-0.001, 11.069, -6.735], [2.249, 3.273, -6.756], [-0.001, 4.745, -6.735], [-2.252, 3.273, -6.756], [0.0, 12.537, -4.5], [-2.25, 7.905, -4.5], [0.0, 6.213, -4.5], [2.25, 7.905, -4.5], [0.0, 11.068, -2.25], [2.25, 3.273, -2.25], [0.0, 4.744, -2.25], [-2.25, 3.273, -2.25], [0.0, 12.537, 0.0], [-2.25, 7.905, 0.0], [0.0, 6.213, 0.0], [2.25, 7.905, 0.0], [0.0, 11.068, 2.25], [2.25, 3.273, 2.25], [0.0, 4.744, 2.25], [-2.25, 3.273, 2.25], [0.0, 12.537, 4.5], [-2.25, 7.905, 4.5], [0.0, 6.213, 4.5], [2.25, 7.905, 4.5], [-0.0, 11.071, 6.732], [2.251, 3.278, 6.75], [-0.0, 4.747, 6.732], [-2.25, 3.278, 6.75], [0.002, 6.263, 8.94], [0.002, 12.587, 8.94], [2.252, 7.938, 9.004], [-2.248, 7.939, 9.004], [-2.245, 3.358, 11.219], [-0.011, 4.804, 11.172], [2.256, 3.359, 11.219], [-0.011, 11.128, 11.172], [1.932, 8.16, 13.612], [-2.569, 8.161, 13.612], [0.193, 5.614, 13.711], [0.194, 11.939, 13.712], [-0.432, 7.951, 15.207], [-0.432, 1.627, 15.207], [2.546, 5.832, 15.295], [-1.955, 5.832, 15.296], [1.125, 3.706, 15.299], [1.125, 10.03, 15.299], [0.314, 5.808, 16.444], [0.314, 12.132, 16.444], [-1.145, 10.077, 16.476], [-1.145, 3.753, 16.476], [-2.673, 7.961, 16.508], [1.828, 7.961, 16.508], [-0.412, 7.94, 17.696], [-0.412, 1.615, 17.696], [2.572, 5.847, 17.744], [-1.929, 5.847, 17.744], [1.088, 10.068, 17.76], [1.088, 3.744, 17.76], [-1.162, 10.049, 18.962], [0.322, 12.171, 18.964], [1.84, 7.954, 18.982], [-2.66, 7.954, 18.982], [-1.162, 3.725, 18.962], [0.322, 5.847, 18.964], [2.585, 5.83, 20.229], [-0.412, 1.63, 20.217], [1.083, 10.057, 20.232], [1.083, 3.733, 20.232], [-1.916, 5.83, 20.23], [-0.412, 7.954, 20.217], [1.837, 7.93, 21.462], [-1.159, 3.732, 21.466], [0.333, 12.17, 21.449], [0.333, 5.845, 21.449], [-2.664, 7.93, 21.462], [-1.159, 10.056, 21.466], [1.097, 10.044, 22.701], [-1.907, 5.827, 22.721], [-0.423, 1.621, 22.726], [-0.423, 7.945, 22.726], [1.097, 3.72, 22.701], [2.594, 5.827, 22.721]]}}, {"contact_face": "(110)", "contact_strains_percent": [2.7, 2.1], "area_angstrom2": 85.4, "formula": "Cd39Cu91Se20Te21", "electron_barrier_eV": -0.01, "hole_barrier_eV": 1.11, "interface_energy_J_per_m2": 1.02, "rough_electron_barriers_at_the_semiconductors_upper_and_lower_faces_from_the_field_in_its_middle_eV": [-0.09, 0.07], "k_mesh": [4, 2, 1], "largest_force_eV_per_angstrom": 0.045, "relaxation_settled": true, "thickest_mixed_layer_angstrom": 0.0, "contact_atoms": 91, "contact_atoms_over_3.6_angstrom_from_the_semiconductors": 59, "structure_from_the_learned_potential": {"lattice_angstrom": [[4.501, 6.324, 0.0], [-9.002, 6.324, 0.0], [3.742, 1.337, 42.208]], "species": ["Cu", "Cu", "Cu", "Cu", "Cu", "Cu", "Cu", "Cu", "Cu", "Cu", "Cu", "Cu", "Cu", "Cu", "Cu", "Cu", "Cu", "Cu", "Cu", "Cu", "Cu", "Cu", "Cu", "Cu", "Cu", "Cu", "Cu", "Se", "Cu", "Te", "Cd", "Cd", "Te", "Cd", "Te", "Cd", "Se", "Se", "Cd", "Se", "Cd", "Te", "Te", "Cd", "Cd", "Cd", "Te", "Se", "Cd", "Se", "Cd", "Se", "Cd", "Cd", "Te", "Cd", "Te", "Cd", "Te", "Se", "Cd", "Se", "Cd", "Se", "Cd", "Cd", "Te", "Cd", "Te", "Cd", "Te", "Se", "Cd", "Se", "Cd", "Se", "Cd", "Cd", "Te", "Cd", "Te", "Cd", "Te", "Se", "Cd", "Se", "Cd", "Se", "Cd", "Cd", "Te", "Cd", "Cd", "Te", "Te", "Cd", "Se", "Cd", "Se", "Se", "Cd", "Te", "Cd", "Cd", "Cd", "Te", "Te", "Se", "Cu", "Cu", "Cu", "Cu", "Cu", "Cu", "Cu", "Cu", "Cu", "Cu", "Cu", "Cu", "Cu", "Cu", "Cu", "Cu", "Cu", "Cu", "Cu", "Cu", "Cu", "Cu", "Cu", "Cu", "Cu", "Cu", "Cu", "Cu", "Cu", "Cu", "Cu", "Cu", "Cu", "Cu", "Cu", "Cu", "Cu", "Cu", "Cu", "Cu", "Cu", "Cu", "Cu", "Cu", "Cu", "Cu", "Cu", "Cu", "Cu", "Cu", "Cu", "Cu", "Cu", "Cu", "Cu", "Cu", "Cu", "Cu", "Cu", "Cu", "Cu", "Cu", "Cu"], "cartesian_positions_angstrom": [[-3.5, 10.958, -18.034], [0.506, 6.042, -18.046], [2.984, 5.355, -18.032], [-5.512, 3.942, -18.024], [-7.037, 8.118, -17.997], [-3.016, 3.257, -17.997], [-2.016, 6.726, -17.991], [-0.517, 2.511, -17.981], [-4.512, 7.427, -17.964], [-5.261, 9.536, -16.834], [-0.234, 8.112, -16.845], [1.223, 3.903, -16.831], [-2.767, 8.797, -16.791], [-1.281, 4.668, -16.786], [-6.251, 6.066, -16.742], [2.26, 7.476, -16.757], [0.237, 0.372, -16.7], [-3.769, 5.359, -16.681], [-3.499, 10.894, -15.609], [-5.469, 3.914, -15.597], [0.492, 6.038, -15.586], [3.052, 5.279, -15.574], [-7.012, 8.167, -15.516], [-2.983, 3.309, -15.513], [-0.521, 2.557, -15.476], [-4.543, 7.512, -15.436], [-2.012, 6.71, -15.422], [1.333, 4.044, -14.381], [-0.169, 8.134, -14.375], [-2.618, 9.002, -13.987], [-3.901, 5.325, -13.859], [-8.762, 6.295, -13.765], [-2.212, 1.756, -13.526], [-0.832, 5.703, -13.279], [-6.112, 7.33, -13.246], [-6.602, 9.611, -11.492], [-4.527, 11.285, -11.334], [-4.352, 4.678, -11.232], [-2.272, 9.872, -11.182], [0.005, 4.63, -11.043], [-2.212, 3.131, -11.005], [-2.255, 7.964, -9.111], [-6.745, 7.975, -9.109], [-4.512, 6.273, -9.045], [-4.441, 12.544, -8.953], [-0.071, 6.202, -8.897], [2.237, 7.781, -8.831], [-4.516, 4.785, -6.788], [-2.231, 9.569, -6.769], [-4.48, 11.041, -6.742], [2.265, 3.233, -6.778], [-0.012, 4.702, -6.7], [-2.291, 3.302, -6.708], [-4.501, 6.213, -4.5], [-2.25, 7.905, -4.5], [-4.501, 12.537, -4.5], [-6.751, 7.905, -4.5], [0.0, 6.213, -4.5], [2.25, 7.905, -4.5], [-4.501, 4.744, -2.25], [-2.25, 9.598, -2.25], [-4.501, 11.068, -2.25], [2.25, 3.273, -2.25], [0.0, 4.744, -2.25], [-2.25, 3.273, -2.25], [-4.501, 6.213, 0.0], [-2.25, 7.905, 0.0], [-4.501, 12.537, 0.0], [-6.751, 7.905, 0.0], [0.0, 6.213, 0.0], [2.25, 7.905, 0.0], [-4.501, 4.744, 2.25], [-2.25, 9.598, 2.25], [-4.501, 11.068, 2.25], [2.25, 3.273, 2.25], [0.0, 4.744, 2.25], [-2.25, 3.273, 2.25], [-4.501, 6.213, 4.5], [-2.25, 7.905, 4.5], [-4.501, 12.537, 4.5], [-6.751, 7.905, 4.5], [0.0, 6.213, 4.5], [2.25, 7.905, 4.5], [-4.5, 4.721, 6.752], [-2.226, 9.52, 6.808], [-4.486, 11.018, 6.689], [2.223, 3.316, 6.691], [-0.019, 4.778, 6.793], [-2.251, 3.263, 6.75], [4.437, 6.32, 8.774], [-6.711, 7.822, 8.83], [-4.444, 6.176, 8.993], [0.03, 6.208, 9.081], [-2.291, 1.651, 9.074], [-2.234, 7.919, 9.163], [-6.675, 9.536, 10.988], [-4.631, 11.223, 11.023], [-2.336, 9.848, 11.211], [0.085, 4.627, 11.279], [-4.499, 4.79, 11.31], [-2.254, 3.318, 11.354], [-6.797, 7.799, 13.273], [4.214, 6.23, 13.338], [-4.639, 5.823, 13.82], [0.916, 4.545, 13.892], [1.812, 8.09, 13.874], [-3.115, 9.502, 14.049], [-1.816, 5.495, 14.27], [-5.068, 8.093, 15.425], [0.057, 6.705, 15.472], [2.568, 5.968, 15.467], [-3.516, 3.878, 15.488], [-1.016, 3.158, 15.479], [-2.529, 7.429, 15.539], [1.478, 2.473, 15.522], [-4.006, 11.493, 15.579], [-6.001, 4.467, 15.611], [-4.324, 5.953, 16.693], [0.764, 4.552, 16.685], [-0.227, 1.023, 16.703], [-6.762, 6.666, 16.726], [1.748, 8.086, 16.728], [-5.792, 10.203, 16.743], [-1.753, 5.298, 16.754], [-0.724, 8.763, 16.802], [-3.28, 9.425, 16.82], [-5.036, 8.067, 17.938], [2.486, 5.976, 17.957], [-0.998, 3.153, 17.95], [0.008, 6.662, 17.975], [-3.511, 3.871, 17.982], [1.48, 2.451, 17.966], [-4.006, 11.591, 17.997], [-2.519, 7.357, 18.017], [-6.026, 4.563, 18.033], [-1.758, 5.258, 19.207], [1.739, 8.082, 19.213], [0.734, 4.566, 19.207], [-4.262, 5.971, 19.213], [-0.768, 8.776, 19.264], [-6.768, 6.68, 19.232], [-3.272, 9.477, 19.253], [-0.272, 1.05, 19.214], [-5.765, 10.181, 19.221], [-3.519, 3.859, 20.473], [-0.015, 6.674, 20.471], [-1.018, 3.16, 20.443], [-6.017, 4.568, 20.485], [-2.517, 7.37, 20.489], [-4.02, 11.592, 20.47], [-5.02, 8.075, 20.45], [2.483, 5.964, 20.451], [1.48, 2.463, 20.453], [-0.769, 8.779, 21.746], [-1.769, 5.271, 21.696], [1.733, 8.07, 21.712], [-3.271, 9.477, 21.722], [-4.27, 5.971, 21.704], [-5.77, 10.179, 21.716], [-6.771, 6.683, 21.708], [0.732, 4.574, 21.711], [-0.269, 1.055, 21.692], [-2.519, 7.376, 22.964], [-3.516, 3.854, 22.959], [-0.019, 6.678, 22.972], [-5.023, 8.079, 22.954], [-6.027, 4.565, 22.947], [1.477, 2.476, 22.948], [-4.021, 11.584, 22.944], [-1.024, 3.171, 22.915], [2.492, 5.964, 22.944]]}, "structure_relaxed_in_r2scan": {"lattice_angstrom": [[4.501, 6.324, 0.0], [-9.002, 6.324, 0.0], [3.731, 1.341, 42.224]], "species": ["Cu", "Cu", "Cu", "Cu", "Cu", "Cu", "Cu", "Cu", "Cu", "Cu", "Cu", "Cu", "Cu", "Cu", "Cu", "Cu", "Cu", "Cu", "Cu", "Cu", "Cu", "Cu", "Cu", "Cu", "Cu", "Cu", "Cu", "Se", "Cu", "Te", "Cd", "Cd", "Te", "Cd", "Te", "Cd", "Se", "Se", "Cd", "Se", "Cd", "Te", "Te", "Cd", "Cd", "Cd", "Te", "Se", "Cd", "Se", "Cd", "Se", "Cd", "Cd", "Te", "Cd", "Te", "Cd", "Te", "Se", "Cd", "Se", "Cd", "Se", "Cd", "Cd", "Te", "Cd", "Te", "Cd", "Te", "Se", "Cd", "Se", "Cd", "Se", "Cd", "Cd", "Te", "Cd", "Te", "Cd", "Te", "Se", "Cd", "Se", "Cd", "Se", "Cd", "Cd", "Te", "Cd", "Cd", "Te", "Te", "Cd", "Se", "Cd", "Se", "Se", "Cd", "Te", "Cd", "Cd", "Cd", "Te", "Te", "Se", "Cu", "Cu", "Cu", "Cu", "Cu", "Cu", "Cu", "Cu", "Cu", "Cu", "Cu", "Cu", "Cu", "Cu", "Cu", "Cu", "Cu", "Cu", "Cu", "Cu", "Cu", "Cu", "Cu", "Cu", "Cu", "Cu", "Cu", "Cu", "Cu", "Cu", "Cu", "Cu", "Cu", "Cu", "Cu", "Cu", "Cu", "Cu", "Cu", "Cu", "Cu", "Cu", "Cu", "Cu", "Cu", "Cu", "Cu", "Cu", "Cu", "Cu", "Cu", "Cu", "Cu", "Cu", "Cu", "Cu", "Cu", "Cu", "Cu", "Cu", "Cu", "Cu", "Cu"], "cartesian_positions_angstrom": [[-3.492, 10.943, -18.034], [0.514, 6.035, -18.051], [2.982, 5.345, -18.037], [-5.514, 3.938, -18.03], [-7.032, 8.103, -17.997], [-3.015, 3.245, -18.01], [-2.009, 6.719, -18.003], [-0.524, 2.507, -17.978], [-4.514, 7.418, -17.968], [-5.266, 9.52, -16.83], [-0.249, 8.105, -16.843], [1.227, 3.892, -16.83], [-2.774, 8.78, -16.783], [-1.275, 4.652, -16.795], [-6.258, 6.051, -16.736], [2.252, 7.453, -16.774], [0.228, 0.366, -16.696], [-3.769, 5.347, -16.678], [-3.512, 10.878, -15.613], [-5.478, 3.898, -15.605], [0.476, 6.041, -15.603], [3.047, 5.264, -15.58], [-7.009, 8.164, -15.523], [-2.984, 3.273, -15.544], [-0.542, 2.562, -15.484], [-4.547, 7.495, -15.44], [-2.018, 6.702, -15.426], [1.316, 4.061, -14.392], [-0.17, 8.125, -14.377], [-2.615, 9.015, -13.97], [-3.872, 5.297, -13.868], [-8.763, 6.289, -13.778], [-2.206, 1.783, -13.501], [-0.826, 5.717, -13.27], [-6.126, 7.359, -13.232], [-6.609, 9.63, -11.511], [-4.52, 11.295, -11.303], [-4.338, 4.703, -11.196], [-2.253, 9.913, -11.183], [0.013, 4.633, -11.02], [-2.204, 3.144, -11.002], [-2.248, 7.973, -9.117], [-6.742, 7.984, -9.104], [-4.509, 6.282, -9.027], [-4.434, 12.542, -8.943], [-0.065, 6.204, -8.89], [2.244, 7.786, -8.82], [-4.514, 4.786, -6.773], [-2.228, 9.573, -6.782], [-4.476, 11.042, -6.725], [2.269, 3.244, -6.787], [-0.008, 4.706, -6.687], [-2.288, 3.314, -6.715], [-4.501, 6.213, -4.5], [-2.25, 7.905, -4.5], [-4.501, 12.537, -4.5], [-6.751, 7.905, -4.5], [0.0, 6.213, -4.5], [2.25, 7.905, -4.5], [-4.501, 4.744, -2.25], [-2.25, 9.598, -2.25], [-4.501, 11.068, -2.25], [2.25, 3.273, -2.25], [0.0, 4.744, -2.25], [-2.25, 3.273, -2.25], [-4.501, 6.213, 0.0], [-2.25, 7.905, 0.0], [-4.501, 12.537, 0.0], [-6.751, 7.905, 0.0], [0.0, 6.213, 0.0], [2.25, 7.905, 0.0], [-4.501, 4.744, 2.25], [-2.25, 9.598, 2.25], [-4.501, 11.068, 2.25], [2.25, 3.273, 2.25], [0.0, 4.744, 2.25], [-2.25, 3.273, 2.25], [-4.501, 6.213, 4.5], [-2.25, 7.905, 4.5], [-4.501, 12.537, 4.5], [-6.751, 7.905, 4.5], [0.0, 6.213, 4.5], [2.25, 7.905, 4.5], [-4.497, 4.727, 6.738], [-2.223, 9.53, 6.817], [-4.481, 11.025, 6.681], [2.228, 3.329, 6.698], [-0.015, 4.785, 6.779], [-2.247, 3.276, 6.757], [4.436, 6.314, 8.785], [-6.709, 7.828, 8.822], [-4.443, 6.179, 8.989], [0.041, 6.223, 9.068], [-2.279, 1.672, 9.071], [-2.231, 7.928, 9.162], [-6.661, 9.548, 10.991], [-4.609, 11.227, 11.018], [-2.299, 9.859, 11.233], [0.116, 4.667, 11.252], [-4.464, 4.812, 11.29], [-2.206, 3.344, 11.379], [-6.777, 7.81, 13.257], [4.201, 6.266, 13.354], [-4.642, 5.797, 13.841], [0.952, 4.53, 13.892], [1.76, 8.116, 13.845], [-3.096, 9.486, 14.037], [-1.76, 5.492, 14.292], [-5.066, 8.08, 15.43], [0.058, 6.713, 15.483], [2.57, 5.96, 15.466], [-3.528, 3.854, 15.501], [-1.037, 3.142, 15.464], [-2.536, 7.422, 15.536], [1.473, 2.468, 15.514], [-4.011, 11.485, 15.571], [-6.008, 4.451, 15.615], [-4.323, 5.944, 16.677], [0.757, 4.546, 16.672], [-0.243, 1.025, 16.68], [-6.77, 6.658, 16.707], [1.741, 8.077, 16.738], [-5.785, 10.184, 16.728], [-1.763, 5.29, 16.754], [-0.732, 8.758, 16.802], [-3.284, 9.415, 16.816], [-5.038, 8.057, 17.93], [2.479, 5.967, 17.952], [-0.996, 3.145, 17.941], [0.011, 6.652, 17.971], [-3.514, 3.868, 17.989], [1.475, 2.445, 17.956], [-4.006, 11.585, 17.99], [-2.532, 7.347, 18.013], [-6.038, 4.563, 18.033], [-1.762, 5.253, 19.21], [1.746, 8.08, 19.221], [0.729, 4.557, 19.206], [-4.27, 5.968, 19.214], [-0.773, 8.765, 19.256], [-6.767, 6.68, 19.22], [-3.274, 9.469, 19.261], [-0.277, 1.037, 19.21], [-5.77, 10.177, 19.207], [-3.525, 3.856, 20.479], [-0.018, 6.675, 20.468], [-1.013, 3.153, 20.444], [-6.016, 4.565, 20.488], [-2.523, 7.362, 20.493], [-4.026, 11.589, 20.472], [-5.024, 8.069, 20.455], [2.479, 5.951, 20.451], [1.475, 2.451, 20.445], [-0.78, 8.778, 21.755], [-1.767, 5.264, 21.702], [1.726, 8.064, 21.712], [-3.271, 9.472, 21.733], [-4.269, 5.968, 21.716], [-5.779, 10.166, 21.714], [-6.776, 6.67, 21.706], [0.728, 4.574, 21.713], [-0.281, 1.052, 21.7], [-2.525, 7.37, 22.975], [-3.516, 3.848, 22.967], [-0.026, 6.676, 22.983], [-5.034, 8.069, 22.97], [-6.036, 4.562, 22.959], [1.469, 2.471, 22.942], [-4.035, 11.573, 22.951], [-1.03, 3.165, 22.925], [2.492, 5.959, 22.949]]}}, {"contact_face": "(100)", "contact_strains_percent": [2.3, -3.4], "area_angstrom2": 56.9, "formula": "Cd22Cu72Se13Te12", "electron_barrier_eV": 0.04, "hole_barrier_eV": 1.06, "interface_energy_J_per_m2": 1.05, "rough_electron_barriers_at_the_semiconductors_upper_and_lower_faces_from_the_field_in_its_middle_eV": [0.18, -0.1], "k_mesh": [4, 4, 1], "largest_force_eV_per_angstrom": 0.038, "relaxation_settled": true, "thickest_mixed_layer_angstrom": 0.0, "contact_atoms": 72, "contact_atoms_over_3.6_angstrom_from_the_semiconductors": 51, "structure_from_the_learned_potential": {"lattice_angstrom": [[4.501, 6.324, 0.0], [-4.501, 6.324, 0.0], [-0.949, 0.204, 40.56]], "species": ["Cu", "Cu", "Cu", "Cu", "Cu", "Cu", "Cu", "Cu", "Cu", "Cu", "Cu", "Cu", "Cu", "Cu", "Cu", "Cu", "Cu", "Cu", "Se", "Te", "Cd", "Cd", "Te", "Cd", "Se", "Se", "Cd", "Te", "Te", "Cd", "Cd", "Se", "Cd", "Se", "Cd", "Cd", "Te", "Cd", "Te", "Se", "Cd", "Se", "Cd", "Cd", "Te", "Cd", "Te", "Se", "Cd", "Se", "Cd", "Cd", "Te", "Cd", "Te", "Se", "Cd", "Se", "Cd", "Cd", "Cd", "Te", "Te", "Se", "Se", "Cu", "Cu", "Cu", "Cu", "Cu", "Cu", "Cu", "Cu", "Cu", "Cu", "Cu", "Cu", "Cu", "Cu", "Cu", "Cu", "Cu", "Cu", "Cu", "Cu", "Cu", "Cu", "Cu", "Cu", "Cu", "Cu", "Cu", "Cu", "Cu", "Cu", "Cu", "Cu", "Cu", "Cu", "Cu", "Cu", "Cu", "Cu", "Cu", "Cu", "Cu", "Cu", "Cu", "Cu", "Cu", "Cu", "Cu", "Cu", "Cu", "Cu", "Cu", "Cu", "Cu", "Cu"], "cartesian_positions_angstrom": [[-2.338, 4.99, -17.769], [-0.818, 7.135, -17.744], [-2.818, 8.525, -17.732], [1.166, 5.687, -17.726], [2.68, 7.826, -17.722], [-0.342, 3.55, -17.725], [0.661, 9.21, -17.715], [-4.313, 6.45, -17.718], [-1.293, 10.658, -17.708], [-0.593, 5.329, -16.031], [2.94, 6.076, -15.939], [0.87, 7.388, -15.938], [-1.022, 8.93, -15.927], [1.443, 4.011, -15.931], [0.443, 11.024, -15.93], [-2.525, 6.818, -15.904], [-2.15, 3.123, -15.873], [-0.054, 1.841, -15.866], [-2.17, 4.957, -14.249], [-2.641, 8.747, -13.879], [0.631, 5.27, -13.633], [-0.082, 12.489, -13.615], [2.048, 7.77, -13.607], [-2.316, 3.355, -11.325], [-0.045, 11.152, -11.26], [-0.018, 4.704, -11.099], [2.268, 3.33, -11.093], [2.241, 7.953, -9.076], [-2.234, 7.862, -8.994], [-0.034, 12.571, -8.964], [0.048, 6.233, -8.897], [-0.009, 11.066, -6.759], [2.254, 3.257, -6.743], [-0.002, 4.712, -6.722], [-2.265, 3.247, -6.759], [0.0, 12.537, -4.5], [-2.25, 7.905, -4.5], [0.0, 6.213, -4.5], [2.25, 7.905, -4.5], [0.0, 11.068, -2.25], [2.25, 3.273, -2.25], [0.0, 4.744, -2.25], [-2.25, 3.273, -2.25], [0.0, 12.537, 0.0], [-2.25, 7.905, 0.0], [0.0, 6.213, 0.0], [2.25, 7.905, 0.0], [0.0, 11.068, 2.25], [2.25, 3.273, 2.25], [0.0, 4.744, 2.25], [-2.25, 3.273, 2.25], [0.0, 12.537, 4.5], [-2.25, 7.905, 4.5], [0.0, 6.213, 4.5], [2.25, 7.905, 4.5], [-0.042, 11.014, 6.648], [2.295, 3.114, 6.92], [0.031, 4.564, 6.583], [-2.298, 3.234, 6.836], [-0.07, 0.222, 8.527], [0.09, 6.257, 8.569], [-2.172, 7.756, 9.255], [2.156, 8.017, 9.243], [0.317, 4.244, 10.444], [-0.373, 11.026, 10.493], [-1.806, 7.363, 11.95], [1.762, 8.012, 11.935], [2.211, 4.511, 12.006], [3.739, 6.601, 12.021], [0.699, 2.386, 12.028], [0.204, 5.986, 12.058], [-1.328, 3.786, 12.079], [-3.22, 5.246, 12.091], [-0.264, 9.332, 12.112], [-1.041, 2.014, 13.802], [-0.026, 7.66, 13.81], [-3.518, 7.004, 13.813], [1.974, 6.29, 13.821], [-1.538, 5.593, 13.827], [-2.036, 9.06, 13.838], [1.491, 9.759, 13.838], [0.49, 4.169, 13.855], [-0.549, 11.174, 13.861], [0.716, 2.399, 15.636], [2.222, 4.512, 15.628], [0.219, 5.922, 15.629], [-1.777, 7.323, 15.654], [3.728, 6.621, 15.633], [1.724, 8.019, 15.653], [-0.273, 9.417, 15.627], [-1.271, 3.806, 15.614], [-3.281, 5.218, 15.616], [0.475, 4.161, 17.432], [1.973, 6.26, 17.435], [-0.028, 7.669, 17.438], [-2.026, 9.084, 17.434], [-1.025, 2.054, 17.432], [1.478, 9.787, 17.426], [-0.527, 11.182, 17.429], [-1.529, 5.556, 17.429], [-3.526, 6.967, 17.433], [0.221, 5.908, 19.234], [1.724, 8.023, 19.221], [-0.275, 9.429, 19.228], [2.226, 4.514, 19.233], [-1.274, 3.808, 19.234], [-3.276, 5.211, 19.229], [3.728, 6.616, 19.224], [-1.776, 7.318, 19.234], [0.728, 2.403, 19.228], [-0.019, 7.665, 21.026], [1.464, 9.766, 21.026], [-0.528, 11.193, 21.027], [1.975, 6.273, 21.034], [-1.524, 5.552, 21.033], [-3.52, 6.973, 21.032], [-1.024, 2.045, 21.008], [-2.021, 9.09, 21.026], [0.485, 4.155, 21.045]]}, "structure_relaxed_in_r2scan": {"lattice_angstrom": [[4.501, 6.324, 0.0], [-4.501, 6.324, 0.0], [-0.956, 0.223, 40.604]], "species": ["Cu", "Cu", "Cu", "Cu", "Cu", "Cu", "Cu", "Cu", "Cu", "Cu", "Cu", "Cu", "Cu", "Cu", "Cu", "Cu", "Cu", "Cu", "Se", "Te", "Cd", "Cd", "Te", "Cd", "Se", "Se", "Cd", "Te", "Te", "Cd", "Cd", "Se", "Cd", "Se", "Cd", "Cd", "Te", "Cd", "Te", "Se", "Cd", "Se", "Cd", "Cd", "Te", "Cd", "Te", "Se", "Cd", "Se", "Cd", "Cd", "Te", "Cd", "Te", "Se", "Cd", "Se", "Cd", "Cd", "Cd", "Te", "Te", "Se", "Se", "Cu", "Cu", "Cu", "Cu", "Cu", "Cu", "Cu", "Cu", "Cu", "Cu", "Cu", "Cu", "Cu", "Cu", "Cu", "Cu", "Cu", "Cu", "Cu", "Cu", "Cu", "Cu", "Cu", "Cu", "Cu", "Cu", "Cu", "Cu", "Cu", "Cu", "Cu", "Cu", "Cu", "Cu", "Cu", "Cu", "Cu", "Cu", "Cu", "Cu", "Cu", "Cu", "Cu", "Cu", "Cu", "Cu", "Cu", "Cu", "Cu", "Cu", "Cu", "Cu", "Cu", "Cu"], "cartesian_positions_angstrom": [[-2.331, 4.973, -17.752], [-0.826, 7.109, -17.744], [-2.804, 8.531, -17.723], [1.166, 5.665, -17.73], [2.676, 7.81, -17.723], [-0.354, 3.531, -17.731], [0.663, 9.199, -17.722], [-4.3, 6.432, -17.729], [-1.294, 10.638, -17.724], [-0.588, 5.315, -16.011], [2.945, 6.053, -15.952], [0.877, 7.366, -15.934], [-1.018, 8.916, -15.913], [1.44, 3.998, -15.912], [0.438, 11.012, -15.914], [-2.529, 6.804, -15.9], [-2.16, 3.084, -15.848], [-0.052, 1.829, -15.912], [-2.169, 4.91, -14.246], [-2.644, 8.718, -13.844], [0.627, 5.272, -13.628], [-0.084, 12.579, -13.636], [1.986, 7.78, -13.546], [-2.318, 3.386, -11.357], [-0.036, 11.206, -11.265], [-0.009, 4.708, -11.078], [2.296, 3.352, -11.106], [2.237, 7.98, -9.074], [-2.233, 7.875, -8.991], [-0.044, 12.58, -8.968], [0.051, 6.239, -8.901], [-0.006, 11.078, -6.754], [2.257, 3.267, -6.751], [0.003, 4.723, -6.715], [-2.261, 3.26, -6.765], [0.0, 12.537, -4.5], [-2.25, 7.905, -4.5], [0.0, 6.213, -4.5], [2.25, 7.905, -4.5], [0.0, 11.068, -2.25], [2.25, 3.273, -2.25], [0.0, 4.744, -2.25], [-2.25, 3.273, -2.25], [0.0, 12.537, 0.0], [-2.25, 7.905, 0.0], [0.0, 6.213, 0.0], [2.25, 7.905, 0.0], [0.0, 11.068, 2.25], [2.25, 3.273, 2.25], [0.0, 4.744, 2.25], [-2.25, 3.273, 2.25], [0.0, 12.537, 4.5], [-2.25, 7.905, 4.5], [0.0, 6.213, 4.5], [2.25, 7.905, 4.5], [-0.039, 11.006, 6.626], [2.294, 3.116, 6.927], [0.038, 4.571, 6.576], [-2.289, 3.243, 6.841], [-0.07, 0.225, 8.489], [0.092, 6.26, 8.573], [-2.171, 7.749, 9.239], [2.16, 8.026, 9.228], [0.324, 4.226, 10.442], [-0.363, 11.065, 10.493], [-1.808, 7.361, 11.969], [1.771, 8.004, 11.947], [2.216, 4.516, 11.986], [3.751, 6.621, 12.022], [0.702, 2.373, 12.021], [0.205, 6.002, 12.018], [-1.332, 3.777, 12.056], [-3.21, 5.254, 12.085], [-0.262, 9.324, 12.064], [-1.034, 2.021, 13.812], [-0.019, 7.662, 13.795], [-3.519, 6.999, 13.818], [1.977, 6.28, 13.812], [-1.526, 5.584, 13.821], [-2.029, 9.073, 13.823], [1.487, 9.763, 13.825], [0.494, 4.178, 13.829], [-0.548, 11.168, 13.843], [0.728, 2.406, 15.635], [2.224, 4.51, 15.63], [0.225, 5.924, 15.632], [-1.774, 7.324, 15.65], [3.726, 6.617, 15.64], [1.721, 8.02, 15.651], [-0.271, 9.415, 15.625], [-1.267, 3.804, 15.615], [-3.282, 5.219, 15.617], [0.476, 4.165, 17.45], [1.975, 6.261, 17.452], [-0.027, 7.668, 17.451], [-2.022, 9.085, 17.441], [-1.026, 2.053, 17.433], [1.484, 9.793, 17.435], [-0.526, 11.176, 17.438], [-1.529, 5.556, 17.435], [-3.531, 6.968, 17.436], [0.222, 5.909, 19.252], [1.723, 8.027, 19.237], [-0.274, 9.426, 19.246], [2.227, 4.515, 19.259], [-1.276, 3.803, 19.25], [-3.277, 5.222, 19.241], [3.728, 6.616, 19.248], [-1.784, 7.317, 19.253], [0.73, 2.403, 19.242], [-0.023, 7.663, 21.059], [1.458, 9.771, 21.049], [-0.525, 11.192, 21.056], [1.972, 6.278, 21.064], [-1.532, 5.552, 21.054], [-3.521, 6.978, 21.072], [-1.025, 2.05, 21.032], [-2.02, 9.084, 21.046], [0.472, 4.154, 21.072]]}}], "notes_on_the_results": {"notes": ["in cell 3 the two interfaces together are rich in the semiconductor's anions, as the search could choose among a face's endings and add atoms; a real contact with fewer to draw on could have another barrier", "at electron barriers under 0.14 eV the Fermi level is inside r²SCAN's own conduction band, whose electrons may hold the barrier up", "the search could add or remove atoms at the chemical potentials given, as if from a reservoir, and the interface energy includes what that gained; had the two crystals been their only source, with pure elements left over or the alloy's proportions shifted, the same cells would give 1.12 J/m², or less if those elements reacted in turn"]}, "run_times": ["structure search with the learned potential PET-MAD, 5 runs (112 to 188 atoms): 520 to 846 s each on 16 vCPUs (AMD EPYC, Intel Xeon).", "r²SCAN relaxation in our DFT code, 3 runs (112 to 171 atoms): 149 to 362 s each on 16 vCPUs (AMD EPYC, Intel Xeon).", "r²SCAN single point in our DFT code (112 atoms): 1,326 s on 16 vCPUs (AMD EPYC).", "r²SCAN single point in our DFT code (171 atoms): 191 s on 60 vCPUs (Intel Xeon).", "r²SCAN single point in our DFT code (119 atoms): 308 s on 16 vCPUs (AMD EPYC)."]}